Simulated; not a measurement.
{"formula": "Rb2CuCl4", "space_group": "Cmce", "property": "relaxed structure and ground state", "method": {"name": "optB86b-vdW", "program": "VASP 6.6.1", "in_general": "The crystal is relaxed with density functional theory in VASP, a plane-wave PAW code, using optB86b-vdW, a nonlocal van der Waals functional, with spin. DFT starts from a learned potential's guess (PET-MAD or PET-OMat) where that lies near the starting structure, and from the starting structure too where the guess goes far. A few collinear magnetic orders are tried wherever a moment survives, and the relaxation keeps the starting symmetry unless such an order lowers it. All this is at 0 K, for perfectly ordered crystals, without zero-point energy, spin–orbit coupling or a Hubbard U. VASP gives the energies, forces and stresses, and our own optimiser moves the atoms and the cell, with the stress corrected for the finite cutoff."}, "values": {"volume_Å3_per_atom": 27.6, "density_g_per_cm3": 3.23, "formation_energy_eV_per_atom": -1.563, "band_gap_eV": 0.3, "least_direct_gap_eV": 0.34, "magnetic_order": "antiferromagnetic", "net_spin_moment_μB_per_formula_unit": 0.0, "largest_atomic_spin_moment_μB": 0.43}, "structure": {"cell": {"a": 15.687, "b": 7.019, "c": 7.019}, "sites": [["Rb", "8d", 0.3603, 0, 0], ["Cu", "4a", 0, 0, 0], ["Cl", "8d", 0.1524, 0, 0], ["Cl", "8f", 0, 0.2314, 0.2313]], "relaxed_in": "optB86b-vdW", "starting_structure": "a measured one from the Crystallography Open Database", "before_relaxation": {"space_group": "Cmce", "cell": {"a": 15.534, "b": 7.197, "c": 7.187}, "sites": [["Rb", "8d", 0.3584, 0, 0], ["Cu", "4a", 0, 0, 0], ["Cl", "8d", 0.1496, 0, 0], ["Cl", "8f", 0, 0.234, 0.232]]}}, "measured": ["Measured at an unlisted temperature: a = 15.534 Å, b = 7.197 Å and c = 7.187 Å (Witteveen et al., Materials Research Bulletin 9, 345, 1974; COD 1528214). The relaxed volume is 3.8% smaller. In the measured cell, the relaxed fractional coordinates put every atom within 0.05 Å of its measured place."], "notes_on_the_results": {"notes": ["Relaxed Rb₂CuCl₄: space group Cmce, 14 atoms in the primitive cell, 27.60 Å³ per atom, 3.23 g/cm³", "Neighbours: Rb has 9 Cl (1 at 3.26, 4 at 3.32 and 4 at 3.52 Å). Cu has 6 Cl (2 at 2.30, 2 at 2.39 and 2 at 2.67 Å) [CuCl₆ octahedron, uneven bonds]. Cl1 has 1 Cu at 2.39 Å and 5 Rb (1 at 3.26 and 4 at 3.52 Å). Cl2 has 2 Cu at 2.30 and 2.67 Å (180° apart) and 4 Rb at 3.32 Å.", "Formation energy: −1.563 eV per atom, from bcc Rb (space group Im-3m), fcc Cu (space group Fm-3m) and Cl₂ molecules.", "Magnetism: antiferromagnetic, with no net moment. Spins are opposed in half of the Cu–Cu pairs at 4.96 Å and in half at 7.02 Å. The spins form (001) layers 3.5 Å apart, two up and two down. The pairs that Cl bridges at over 140° are Cu–Cl–Cu at 4.96 Å (180°), half opposed. The moments within atomic spheres, whose radii are about 0.4 of each atom's shortest bond and so grow with it, are Cu ±0.43, Cl1 ±0.08, Cl2 ±0.07 μB.", "This is the lowest state found from nine collinear starts. On the structure relaxed from parallel spins, rougher runs with fewer k-points give the states these energies in meV per Cu, by the share of Cu–Cu pairs that are opposed: this order (half at 4.96 Å, half at 7.02 Å and none at 8.59 Å), −3.7; half at 4.96 Å, half at 7.02 Å and all at 8.59 Å, −3.7; half at 4.96 Å, half at 7.02 Å and half at 8.59 Å, −3.3; none at 4.96 Å, none at 7.02 Å and all at 8.59 Å, 0.0; parallel, 0; all at 4.96 Å, none at 7.02 Å and none at 8.59 Å, +21. With the full k-points, and relaxed only where that promised a gain, this state lies 6.0 meV per Cu below parallel spins. Relaxing this order promised next to no gain, so its structure is the one to which the parallel start relaxed. The list leaves out further states, from +11.5 up.", "Band gap (optB86b-vdW): 0.30 eV, indirect. The least direct gap is 0.34 eV. That is in the zone of the magnetic cell, which is twice as large as the crystal's primitive cell and folds its bands."]}, "run_times": {"this_calculation": ["VASP, optB86b-vdW single point, 8 runs (14 atoms): from 68 s (16 k-points, spin-polarised, light settings) to 9.5 min (144 k-points, spin-polarised) on 16 vCPUs, summing to 24 min.", "VASP, optB86b-vdW single point, 8 runs (28 atoms, spin-polarised): from 2.3 min (24 k-points, light settings) to 14 min (80 k-points) on 32 vCPUs, summing to 46 min.", "The learned potential PET-OMat, finite-difference Hessian to precondition DFT's relaxation (14 atoms): 11 s on 4 vCPUs (AMD EPYC).", "VASP, optB86b-vdW relaxation (14 atoms, 75 k-points, spin-polarised, 7 steps): 31 min on 16 vCPUs (AMD EPYC).", "VASP, optB86b-vdW single point with band energies (28 atoms, 80 k-points, bands at 68 k-points, spin-polarised): 18 min on 32 vCPUs (AMD EPYC).", "Together these used 49 vCPU-hours."]}}